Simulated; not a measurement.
{"formula": "La8RuAg2N", "space_group": "P-1", "property": "plasma frequency and Fermi velocity", "method": {"name": "r²SCAN", "program": "The DFT code and BoltzTraP2 26.3.1", "known_error": "In our tests on 28 metals, its plasma frequencies missed the measured ones by 13% in the median and were mostly too high, most of all in the magnets Fe and FeSn, at 1.7 and 2.6 times the measured."}, "notes": ["BoltzTraP2 interpolated the bands from 2356 irreducible k-points. The sums over the Fermi surface are at 300 K, without spin–orbit coupling. The plasma frequency is Drude's, unscreened. All electrons are taken to have one mean free path λ, which isn't calculated. Correlations that make electrons heavier are left out."], "values": {"plasma_frequency_eV": 1.89, "rms_fermi_velocity_1e5_m_per_s": 2.08, "resistivity_times_mean_free_path_1e-16_ohm_m2": 30.6, "lowest_plasma_frequency_eV": 1.69, "highest_plasma_frequency_eV": 2.09, "resistivity_times_mean_free_path_along_best_axis_1e-16_ohm_m2": 25.9, "resistivity_times_mean_free_path_along_worst_axis_1e-16_ohm_m2": 37.5}, "structure": {"cell": {"a": 6.677, "b": 7.147, "c": 7.75, "alpha": 94.42, "beta": 101.37, "gamma": 93.02}, "sites": [["La", "2i", 0.1536, 0.709, 0.4159], ["La", "2i", 0.2204, 0.6073, 0.9642], ["La", "2i", 0.2253, 0.1861, 0.2955], ["La", "2i", 0.2786, 0.0604, 0.7798], ["Ru", "1a", 0, 0, 0], ["Ag", "2i", 0.4248, 0.454, 0.6627], ["N", "1b", 0, 0, 0.5]], "relaxed_in": "r²SCAN", "starting_structure": "a calculated one from the Alexandria database"}, "ground_state": {"method": "r²SCAN", "program": "dft", "energy_above_hull_meV_per_atom": 69, "magnetic_order": "none", "kind_of_order_is_decided_in_this_method": false}, "notes_on_the_results": {"notes": ["The plasma frequency is 2.09 eV at 13° from [11−1], 1.88 at 12° from [111] and 1.69 at 19° from [1−10], with a root mean square of 1.89. On their own k-mesh, these sums have 0.96 states per eV and atom at the Fermi level.", "The resistivity times λ is 25.9 × 10⁻¹⁶ Ω m² at 5° from [11−1], 30.6 at 9° from [111] and 37.5 at 10° from [1−10], with a harmonic mean of 30.6."]}, "run_times": {"this_property": ["r²SCAN single point with band energies, 8 runs (12 atoms, 144 k-points): from 30 s (bands at 106 k-points) to 1.7 min (bands at 1,178 k-points) on 16 vCPUs (AMD EPYC), summing to 7.9 min.", "BoltzTraP2, band interpolation and Boltzmann transport, 4 runs (12 atoms): from 4 s (8 bands, 106 irreducible k-points) to 38 s (9 bands, 2,356 irreducible k-points) on 4 vCPUs (AMD EPYC), summing to 55 s.", "Together these used 2.2 vCPU-hours."]}}